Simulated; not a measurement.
{"formula": "La6Ge2RuS14", "space_group": "P3", "property": "spin–orbit splittings at the band edges", "method": {"name": "r²SCAN with spin–orbit coupling", "program": "dft", "known_error": "In our tests on 11 semiconductors with no atom heavier than tellurium, r²SCAN's split-off energies were typically 5% under the measured ones (in Carrier and Wei, arXiv:cond-mat/0403409), while its gaps are usually too narrow, and its spin splittings have had only one test against measurement (Sakano et al., arXiv:1205.3005)."}, "notes": ["The bands, and so the gap, were made self-consistent with spin–orbit coupling, with no atom moved.", "Coordinates of k are in the reciprocal axes of the conventional cell.", "The remaining notes are on the crystal's structure and ground state.", "The gap in r²SCAN is typically 20 to 30% too narrow, by our tests."], "structure": {"cell": {"a": 10.315, "c": 5.864}, "sites": [["La", "3d", 0.0202, 0.4605, 0], ["La", "3d", 0.3117, 0.2078, 0.4952], ["Ge", "1a", 0, 0, 0.9176], ["Ge", "1b", "1/3", "2/3", 0.4128], ["Ru", "1c", "2/3", "1/3", 0.265], ["S", "1a", 0, 0, 0.289], ["S", "1b", "1/3", "2/3", 0.7844], ["S", "3d", 0.0799, 0.2266, 0.7713], ["S", "3d", 0.1902, 0.7502, 0.2666], ["S", "3d", 0.432, 0.2476, 0.0355], ["S", "3d", 0.513, 0.098, 0.4875]], "relaxed_in": "r²SCAN", "starting_structure": "a guess, made by putting other elements into another crystal's structure, and relaxing or resizing it with learned potentials"}, "values": {"r²SCAN_gap_without_the_coupling_eV": 1.49, "r²SCAN_gap_with_the_coupling_eV": 1.48, "valence_top_at": "near k = (0.33, 0.17, 0)", "conduction_bottom_at": "M", "valence_spin_splitting_meV": 9, "valence_spin_splitting_coefficient_α_eV_Å": 0.07, "conduction_spin_splitting_meV": 0, "conduction_spin_splitting_coefficient_α_eV_Å": "under 0.05"}, "ground_state": {"method": "r²SCAN", "program": "dft", "energy_above_hull_meV_per_atom": 0, "magnetic_order": "none"}, "notes_on_the_results": {"notes": ["Without the coupling, neither edge is a threefold level that lies clear of the other bands, so no split-off energy is given.", "Spins at the valence edge: the band's two branches lie 8.6 meV apart. The edge lies 0.117 Å⁻¹ from M, where time reversal makes them meet, and 2.5 meV higher than the band there. Near M they part by 2αk, with a linear coefficient α of 0.07 eV Å roughly along [0 0 1], 0.06 roughly along [3 1 0], and under 0.05 at right angles to both. The spins mix Rashba's pattern with a radial one. Their component along any one axis makes up at most 85% of their squared length, with each direction of k weighted by its splitting squared. But the spin–orbit field that splits the branches keeps less to one axis than the spins do, since they follow it more fully along some axes than along others. The field's share, which is the largest α² over the sum of α² along α's three principal axes, is 59%, and counts as the overall share. Rashba's pattern makes up 24% of the spins' squared length, with the same weights.", "Spins at the conduction edge: the band's two branches lie within 1 meV of each other. Near M they have no splitting that is linear in k, or one with a coefficient under 0.05 eV Å. The fit gives about 0.026, which is too small to be resolved here."]}, "run_times": {"this_property": ["r²SCAN+SOC single point with band energies (23 atoms, 24 k-points, with a search for the band edges over many further k-points): 2.5 min on 16 vCPUs (AMD EPYC)."]}}